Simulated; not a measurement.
{"material": "A free film of monoclinic (P2₁/c) Hf0.5Zr0.5O2 with (-111) faces, 5 layers of cations thick, at its crystal's own lattice, with 1 × (H2O taken up) on each face of the cell", "series": ["A free film of monoclinic (P2₁/c) Hf0.5Zr0.5O2 with (-111) faces, 5 layers of cations thick, at its crystal's own lattice, with both faces ended alike. What changes is the ending.", "A free film of a compound in the phase monoclinic (P2₁/c) with (-111) faces, 5 layers of cations thick, at its crystal's own lattice, with 1 × (H2O taken up) on each face of the cell. What changes is the compound.", "A free film of monoclinic (P2₁/c) Hf0.5Zr0.5O2 with (-111) faces, 5 layers of cations thick, at its crystal's own lattice, with n × (H2O taken up) on each face of the cell. What changes is the number n.", "A free film of Hf0.5Zr0.5O2 with faces that come from the fluorite cube's {111}, 5 layers of cations thick, at its crystal's own lattice, with 1 × (H2O taken up) on each face of the cell. What changes is the phase and its face."], "method": "Plane-wave PAW DFT in VASP 6.6.1, with static nuclei and a 600 eV cutoff, on a neutral periodic film of Zr10Hf10O42H4 with 14 Å of vacuum and a dipole correction. It was cut from the crystal's r²SCAN+rVV10 structure (indexed on a cell of 5.107, 5.209 and 5.268 Å at 90.0°, 99.2° and 90.0°), with a face of 6.726 × 7.295 Å at 63.6°. Hf and Zr fill alternate planes, which cross the film. Energies are on a 1×2 k-mesh that is shifted off Γ. Levels are on a 2×2 one with Γ, which can miss a band's edge, and so are HSE06's energies, as differences from r²SCAN+rVV10's. One-shot HSE06 is HSE06's energy and levels on r²SCAN+rVV10's orbitals, without self-consistency. There is no vibrational energy, substrate or electrode. The learned potential PET-MAD, with an electrostatic term of ours, relaxed 906 arrangements of a face on 1 cut of the crystal, with the inside held, and then 48 whole films. It also relaxed 1 start made from the forms that like films take at another thickness or strain, in a smaller cell or in a like compound, or from its own with Hf and Zr exchanged. With steps from PET-MAD, r²SCAN+rVV10 relaxed 3 structures, and this is the lowest that keeps the phase. The others ended +0.06 and +0.14 eV from it. No larger cell was searched, and no other phase unless this film or a like one fell into it. Every atom was free, with no symmetry. The other functionals' values are single points on that structure and on its crystal's. By our own marks, a film keeps its phase if at most a twentieth of its middle layers' bonds break, as few are new, and as vectors they lie within 0.42 Å of the crystal's on average. A bond that moves by over 1.2 Å counts as broken.", "known_errors": ["r²SCAN+rVV10's adsorption energies of water, with no vibrations, against 10 heats measured on oxides' powders: 39% off on average (our mark is 25%), and 10 are too large in size; the changes between them are 59% off (mark 50%), and 26 of 33 go the right way. This missed our marks.", "r²SCAN+rVV10's adsorption energies of water and ammonia, with no vibrations, against 6 from thermal desorption off single faces of TiO2 and MgO: 24% off on average (our mark is 25%), and 5 are too large in size; the changes between them are 40% off (mark 50%), and 6 of 6 go the right way. This met our marks.", "r²SCAN+rVV10's surface energies with water, against 7 measured on powders: 62% off on average (our mark is 25%), and 0 are too large in size; the changes between them are 92% off (mark 50%), and 13 of 17 go the right way. This missed our marks.", "The crystals' ionisation energies in HSE06, one-shot or self-consistent, against 9 from photoemission on oxides and GaN: 7% off on average (our mark is 10%), and 3 are too large in size; the changes between them are 71% off (mark 50%), and 24 of 27 go the right way. This missed our marks.", "A search with twice the effort, from another seed, found a lower form, by over 0.02 J/m², in 3 of 34 films with an ending or moved ions that keep their phase. The largest gain was 0.09 J/m², or 8% of their mean surface energy.", "The records give the forms so found, but a film with no such start may have missed as much.", "With hydrogen on the faces, the levels depend on which of several nearly tied arrangements is lowest. In 33 of our first 94 watered films with several forms, those within 0.1 eV of each other differed by over 0.5 eV in the vacuum's step, and by up to 1.9 eV, or 30% of an ionisation energy.", "In PBEsol, Quantum ESPRESSO's energies for each area differ from VASP's by 1.1% on average, in 82 of our bare films.", "On average over the 306 of our bare Hf0.5Zr0.5O2 films that had both, one-shot HSE06 differs from self-consistent HSE06 by 0.2% in the energy for each area, +0.05 eV (+0.6%) in the ionisation energy and +0.13 eV (+2.4%) in the gap."], "thickness_at_the_crystal's_density_nm": 1.57, "r²SCAN+rVV10_phase": "Of the 50 bonds that its middle has as cut, it has broken 0, and it has made 0 new. As vectors they lie 0.05 Å from the crystal's. The coordination there is 6.7. So it keeps its phase.", "energies": {"about": "The film's energy over that of its crystal and the gases, for the area of its two faces, so it's their mean. The cell takes up 2 H2O, as free molecules at 0 K.", "surface_energy_J_per_m2": {"r²SCAN+rVV10": 0.826, "r²SCAN": 0.652, "PBEsol": 0.609, "LDA": 0.679, "one-shot HSE06": 0.612, "spread_as_percent_of_the_main_value": 26}, "the_compound's_usual_phase": "monoclinic (P2₁/c)", "the_film's_energy_over_that_phase's_crystal_and_the_gases_meV_per_cation": {"r²SCAN+rVV10": 226.8, "r²SCAN": 178.9, "PBEsol": 167.1, "LDA": 186.4, "one-shot HSE06": 167.9}, "coverage": "2.27 × (H2O taken up) per nm²", "energy_of_the_change_from_the_bare_film_eV": {"for": "each (H2O taken up)", "r²SCAN+rVV10": -1.653, "r²SCAN": -1.494, "PBEsol": -1.421, "LDA": -1.818, "one-shot HSE06": -1.29, "methods_agree_on_the_sign": "yes"}}, "r²SCAN+rVV10_stress": {"about": "The film's stress beyond its crystal's, as the mean of its two faces. It's positive where a face would shrink, and x is along the cell's first axis.", "surface_stress_N_per_m": {"xx": 2.4, "yy": 2.8, "xy": -0.07}}, "levels_eV": {"the_top's_vacuum_over_the_bottom's": {"r²SCAN+rVV10": 0.57, "r²SCAN": 0.57, "PBEsol": 0.54, "LDA": 0.53}, "about_the_edges": "Against the vacuum beside each face. The film's own edges are its last filled and first empty levels, wherever in the film they lie. The crystal's edges are those of the bulk, placed by the mean potential at the middle layers' cations, so they leave out surface states and confinement.", "the_film's_own_edges": {"r²SCAN+rVV10": {"top": {"ionisation_energy": 6.99, "electron_affinity": 2.66}, "bottom": {"ionisation_energy": 6.43, "electron_affinity": 2.09}, "gap": 4.33}, "one-shot HSE06": {"top": {"ionisation_energy": 7.74, "electron_affinity": 2.21}, "bottom": {"ionisation_energy": 7.18, "electron_affinity": 1.64}, "gap": 5.53}}, "the_crystal's_edges": {"r²SCAN+rVV10": {"top": {"ionisation_energy": 7.02, "electron_affinity": 2.75}, "bottom": {"ionisation_energy": 6.45, "electron_affinity": 2.18}, "gap": 4.27}, "one-shot HSE06": {"top": {"ionisation_energy": 7.75, "electron_affinity": 2.3}, "bottom": {"ionisation_energy": 7.18, "electron_affinity": 1.74}, "gap": 5.44}}, "change_in_the_crystal's_ionisation_energy_from_the_bare_film_as_the_faces'_mean": {"r²SCAN+rVV10": -0.48, "one-shot HSE06": -0.48, "methods_agree_on_the_sign": "yes"}}, "r²SCAN+rVV10_structure": {"about": "Coordinations are Hoppe's effective ones, with their weighted bond lengths. An anion's charge is Bader's, with its hydrogens'. A face's anions are those down to 1.2 Å under its outer layer of cations.", "space_group_within_0.05_A": "P1", "its_cut_leaves_two_like_faces": true, "the_crystal": {"coordination": 6.7, "bond_A": 2.134, "bader_charge_e": 2.67, "anions": ["4 O on 3 cations at 2.09 Å, -1.31 e", "4 O on 4 cations at 2.20 Å, -1.36 e"]}, "layers_of_cations_from_the_top": {"coordination": [6.2, 6.8, 6.7, 6.8, 6.5], "bond_A": [2.13, 2.133, 2.132, 2.133, 2.146], "bader_charge_e": [2.66, 2.67, 2.66, 2.66, 2.65]}, "spacings_between_them_A": [3.159, 3.162, 3.161, 3.156], "their_changes_from_the_crystal's_percent": [0.4, 0.5, 0.5, 0.3], "each_face's_anions_and_any_foreign_ones_inside": {"top": ["4 O on 3 cations at 2.13 Å, -1.33 e", "2 O on 4 cations at 2.19 Å, -1.36 e", "1 OH on 1 cation at 2.04 Å, -0.67 e", "1 OH on 2 cations at 2.16 Å, -0.67 e"], "bottom": ["5 O on 3 cations at 2.13 Å, -1.31 e", "2 O on 4 cations at 2.19 Å, -1.35 e", "2 OH on 2 cations at 2.24 Å, -0.70 e"]}, "cell_A": [[6.726, 0.0, 0.0], [3.239, 6.537, 0.0], [0.0, 0.0, 31.2]], "fractional_positions": {"H": "0.6146 0.7059 0.7750; 0.6995 0.3809 0.7499; 0.9602 0.5569 0.2293; 0.4582 0.8556 0.2250", "O": "0.5451 0.6440 0.7571; 0.7640 0.2407 0.7375; 0.1616 0.3442 0.7209; 0.7068 0.8758 0.7152; 0.1302 0.8902 0.7021; 0.3947 0.5078 0.6935; 0.8012 0.5326 0.6731; 0.3582 0.0521 0.6672; 0.7326 0.1617 0.6558; 0.0760 0.6215 0.6334; 0.4555 0.7154 0.6218; 0.0127 0.2391 0.6166; 0.6944 0.8853 0.5971; 0.4198 0.2654 0.5911; 0.0978 0.9129 0.5722; 0.6622 0.4313 0.5665; 0.0226 0.5440 0.5548; 0.3919 0.9704 0.5320; 0.7551 0.0878 0.5206; 0.3131 0.6115 0.5147; 0.9970 0.2566 0.4977; 0.7214 0.6335 0.4870; 0.3981 0.2836 0.4715; 0.9631 0.8030 0.4653; 0.3196 0.9229 0.4531; 0.6951 0.3363 0.4308; 0.0587 0.4548 0.4194; 0.6150 0.9818 0.4128; 0.3006 0.6256 0.3982; 0.0229 0.0039 0.3857; 0.7046 0.6539 0.3701; 0.2648 0.1729 0.3630; 0.6162 0.2934 0.3522; 0.0087 0.6979 0.3282; 0.3592 0.8201 0.3216; 0.9164 0.3583 0.3126; 0.5914 0.9942 0.2940; 0.9798 0.0262 0.2770; 0.3146 0.3613 0.2745; 0.5637 0.5364 0.2667; 0.9165 0.6779 0.2466; 0.3113 0.9153 0.2372", "Hf": "0.5174 0.1974 0.7030; 0.4852 0.7451 0.6953; 0.8111 0.5767 0.6055; 0.7748 0.1254 0.5911; 0.1158 0.9476 0.5038; 0.0736 0.4984 0.4906; 0.4149 0.3160 0.4035; 0.3778 0.8667 0.3891; 0.7152 0.6843 0.3020; 0.6663 0.2408 0.2905", "Zr": "0.0395 0.6487 0.6968; 0.0052 0.1977 0.6864; 0.3400 0.0222 0.5968; 0.2989 0.5739 0.5832; 0.6416 0.3943 0.4951; 0.6000 0.9443 0.4817; 0.9474 0.7636 0.3930; 0.9042 0.3148 0.3804; 0.2355 0.1257 0.2920; 0.2057 0.7013 0.2768"}}, "run_times": ["a crystal's r²SCAN+rVV10 relaxation in VASP, with steps from PET-MAD (12 atoms): 255 s on 16 vCPUs (AMD EPYC).", "a search of the faces with the learned potential PET-MAD, 5 runs (60 to 66 atoms): 226 to 564 s each on 16 vCPUs (AMD EPYC, Intel Xeon).", "a film's r²SCAN+rVV10 relaxation in VASP, with steps from PET-MAD, 4 runs (60 to 66 atoms): 658 to 830 s each on 16 vCPUs (AMD EPYC).", "relaxations with the learned potential PET-MAD, 3 runs (60 to 66 atoms): 31 to 43 s each on 8 vCPUs (AMD EPYC, Intel Xeon).", "a film's single points in VASP, in r²SCAN+rVV10, r²SCAN, PBEsol and the LDA, with Bader's charges by critic2, 2 runs (60 to 66 atoms): 1,128 to 1,228 s each on 16 vCPUs (AMD EPYC).", "a film's one-shot HSE06 single point in VASP, after one in r²SCAN+rVV10, 2 runs (60 to 66 atoms): 1,235 to 1,424 s each on 16 vCPUs (AMD EPYC, Intel Xeon).", "a crystal's single points in VASP, in r²SCAN+rVV10, r²SCAN, PBEsol and the LDA, with Bader's charges by critic2 (12 atoms): 233 s on 8 vCPUs (AMD EPYC).", "a crystal's one-shot HSE06 single point in VASP, after one in r²SCAN+rVV10, 2 runs (12 atoms): 210 to 269 s each on 8 vCPUs (AMD EPYC).", "a crystal's single points in VASP, in r²SCAN+rVV10, r²SCAN, PBEsol and the LDA, with Bader's charges by critic2 (12 atoms): 322 s on 16 vCPUs (AMD EPYC).", "a molecule's r²SCAN+rVV10 relaxation in VASP, and its single points in the other functionals (3 atoms): 457 s on 16 vCPUs (AMD EPYC)."]}